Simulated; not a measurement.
{"formula": "VNi2Pt", "space_group": "I4/mmm", "property": "altermagnetism and spin splitting", "method": {"name": "r²SCAN", "program": "dft", "known_error": "Its classing of a given order agreed with a second analysis for all 137 antiferromagnets in our tests, so it is as sure as the calculated order and structure."}, "notes": ["The values leave out spin–orbit coupling.", "The remaining notes are on the crystal's structure and ground state.", "r²SCAN can give a metal moments that are too large, or that the real one lacks, and can choose the wrong order."], "structure": {"cell": {"a": 3.645, "c": 7.371}, "sites": [["V", "2a", 0, 0, 0], ["Ni", "4d", 0, 0.5, 0.25], ["Pt", "2b", 0, 0, 0.5]], "relaxed_in": "r²SCAN", "starting_structure": "a calculated one from the Open Quantum Materials Database"}, "values": {"is_altermagnet": false, "largest_spin_moment_within_a_sphere_μB": 0.74}, "ground_state": {"method": "r²SCAN", "program": "dft", "energy_above_hull_meV_per_atom": 41, "magnetic_order": "antiferromagnetic"}, "notes_on_the_results": {"notes": ["In the calculated order, spins are opposed in all of the V–V pairs at 3.64 Å and in half at 4.50 Å. The real crystal's pattern can be another.", "It isn't an altermagnet, since a translation takes one spin's atoms to the other's, which makes the two spins' bands the same at every k-point. None of the orders that were searched is one.", "The remaining notes are on the crystal's structure and ground state.", "The crystal lies 41 meV per atom above another structure of this formula, one from Alexandria in space group I-4m2."]}}